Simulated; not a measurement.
{"formula": "Ba2GaSbS5", "space_group": "Pnma", "property": "lattice thermal conductivity", "of": {"temperature_K": 600}, "method": {"name": "the phonons' Boltzmann equation with three-phonon, four-phonon and isotope scattering, and wave-like tunnelling between branches, on forces from r²SCAN+rVV10", "program": "The DFT code, phono3py 4.13 and FourPhonon 1.3, with our own scripts for the force constants", "known_error": "In our test of r²SCAN near 300 K on 7 crystals with such strongly damped phonons, it was typically a factor of 1.4 from the measured value, and mostly too low."}, "notes": ["The crystal is taken as perfectly ordered, and any mixing of its elements on one kind of site, as in a solid solution, would usually lower the conductivity, and greatly if their masses differ widely.", "The conductivity is a mean over directions, for the perfect lattice as it is at 0 K, whether or not that survives to this temperature.", "The force constants were fitted to the forces in 40 randomly displaced supercells, with Born charges found by perturbation theory with r²SCAN.", "The strongest bonds set the cubic forces' share, which says little of a loosely held atom.", "The carriers' medians are weighted by the heat that each mode carries, and that of the free path needn't be the product of the other two. These medians follow whichever modes still carry the heat, so more scattering can raise them.", "Branches are counted from the lowest at each wavevector.", "The phonons' mesh has 125 wavevectors, and a listed mode's share of the heat is that of all its equivalent wavevectors together. The modes nearest Γ also stand for the longer waves that the mesh misses, so their shares, and those of the lowest frequencies, depend on the mesh.", "Tunnelling between branches is in the conductivity, and is left out of the shares of the heat and of the medians.", "An element's sites are numbered in the order in which the structure lists them.", "Wavevectors q are in the reciprocal axes of the conventional cell.", "The values leave out spin–orbit coupling.", "The remaining notes are on the crystal's structure and ground state.", "The gap in r²SCAN+rVV10 is typically 20 to 30% too narrow, by our tests."], "caution": "Some of these results are doubtful; see the notes after them.", "values": {"conductivity_W_per_m_K": 0.81, "conductivity_by_axis_W_per_m_K": {"a": 0.82, "b": 0.83, "c": 0.78}, "isotopically_pure_conductivity_W_per_m_K": 0.81, "conductivity_in_100_nm_grains_W_per_m_K": 0.68, "conductivity_by_axis_within_one_100_nm_grain_W_per_m_K": {"a": 0.68, "b": 0.7, "c": 0.66}, "frequency_below_which_heat_is_carried_in_100_nm_grains_cm-1": {"50%": 33, "90%": 77}, "percent_of_heat_by_the_lowest_three_branches_in_100_nm_grains": 69, "lattice_thermal_diffusivity_mm2_per_s": 0.53, "isochoric_heat_capacity_MJ_per_m3_K": 1.52, "heat_carriers": {"median_free_path_nm": 15, "median_speed_km_per_s": 2.0, "median_lifetime_ps": 6.2, "percent_of_heat_capacity_that_carries_half_the_heat": 0.54}, "frequency_below_which_heat_is_carried_cm-1": {"50%": 31, "90%": 66}, "percent_of_heat_by_frequency_cm-1": {"0 to 20": 14, "20 to 30": 32, "30 to 40": 22, "40 to 50": 16, "50 to 60": 4, "60 to 70": 3, "70 to 80": 2, "80 to 90": 1, "90 to 100": 1, "over 100": 5}, "percent_of_heat_by_branch": {"1": 27, "2": 18, "3": 29, "4": 6, "5": 5, "6": 1, "7 to 108": 14}, "modes_that_carry_the_most_heat": [{"branch": 3, "at": "q = (1/5, 0, 0)", "equivalent_wavevectors": 2, "frequency_cm-1": 22, "speed_km_per_s": 3.8, "lifetime_ps": 23, "percent_of_heat": 5.0}, {"branch": 3, "at": "q = (0, 1/5, 0)", "equivalent_wavevectors": 2, "frequency_cm-1": 29, "speed_km_per_s": 3.7, "lifetime_ps": 15, "percent_of_heat": 4.8}, {"branch": 3, "at": "q = (0, 0, 1/5)", "equivalent_wavevectors": 2, "frequency_cm-1": 24, "speed_km_per_s": 3.2, "lifetime_ps": 19, "percent_of_heat": 4.4}, {"branch": 3, "at": "q = (1/5, 1/5, 0)", "equivalent_wavevectors": 4, "frequency_cm-1": 33, "speed_km_per_s": 3.5, "lifetime_ps": 8.5, "percent_of_heat": 3.6}, {"branch": 1, "at": "q = (1/5, 1/5, 1/5)", "equivalent_wavevectors": 8, "frequency_cm-1": 21, "speed_km_per_s": 1.8, "lifetime_ps": 17, "percent_of_heat": 3.5}, {"branch": 3, "at": "q = (1/5, 0, 1/5)", "equivalent_wavevectors": 4, "frequency_cm-1": 31, "speed_km_per_s": 3.1, "lifetime_ps": 9.6, "percent_of_heat": 3.4}, {"branch": 1, "at": "q = (0, 1/5, 1/5)", "equivalent_wavevectors": 4, "frequency_cm-1": 18, "speed_km_per_s": 1.7, "lifetime_ps": 30, "percent_of_heat": 3.2}, {"branch": 1, "at": "q = (1/5, 0, 1/5)", "equivalent_wavevectors": 4, "frequency_cm-1": 20, "speed_km_per_s": 2.1, "lifetime_ps": 17, "percent_of_heat": 2.7}], "heat_capacity_weighted_anharmonic_linewidth_percent_of_frequency": 6.3, "cubic_forces_at_classical_thermal_displacements_percent_of_harmonic": 28, "four_phonon_percent_of_heat_carrying_phonons_scattering": 8, "tunnelling_percent_of_conductivity": 23}, "structure": {"cell": {"a": 12.157, "b": 8.868, "c": 8.952}, "sites": [["Ba", "8d", 0.177, 0.0069, 0.1202], ["Ga", "4c", 0.4055, 0.25, 0.3286], ["Sb", "4c", 0.4772, 0.25, 0.9734], ["S", "4c", 0.008, 0.25, 0.967], ["S", "4c", 0.2254, 0.25, 0.3826], ["S", "4c", 0.2888, 0.25, 0.8808], ["S", "8d", 0.0543, 0.5509, 0.6727]], "relaxed_in": "r²SCAN+rVV10", "starting_structure": "a calculated one from the Materials Project"}, "ground_state": {"method": "r²SCAN+rVV10", "program": "dft", "energy_above_hull_meV_per_atom": 0, "magnetic_order": "none"}, "notes_on_the_results": {"notes": ["The conductivity would be 7% higher without four-phonon scattering, and unchanged in the relaxation-time approximation.", "Our own correction for the longest sound waves, which phono3py's mesh samples poorly, gives 14% of the conductivity.", "The grains' walls are taken to scatter every phonon. The conductivity in grains includes 0.19 W/(m K) of tunnelling, which was calculated again with the walls' scattering added to the modes' widths. The values by axis within one grain include tunnelling.", "Tunnelling isn't calculated again for the mean values without four-phonon scattering and with one isotope of each element, but is held at 0.19 W/(m K).", "By the fitted force constants, the lowest optical mode at Γ is 47 cm⁻¹, moving the atoms mostly along b, with 43% of its kinetic energy on Sb, 30% on Ba and 20% on S (14% on S4); and the lowest mode of the waves that double the cell, at q = (1/2, 0, 0), is 26 cm⁻¹, moving the atoms mostly along b, with 44% of its kinetic energy on Ba, 24% on S (10% on S4) and 22% on Sb. Under 40 cm⁻¹ the fit can be off by tens of cm⁻¹, and can hide a weak instability. A mode can be low because its atoms are heavy, so these shares needn't show which atom is held most loosely.", "At 600 K its phonons are strongly damped. Heat then also shifts their frequencies, which is left out, and can change the value by a third or more.", "A separate calculation of its harmonic spectrum, by frozen waves, found no imaginary mode at its own wavevectors."]}, "run_times": {"this_property": ["Drawing of randomly displaced supercells: 3 s on 4 vCPUs (Intel Xeon).", "r²SCAN+rVV10 single point, 44 runs: from 22 s (108 atoms, 4 k-points) to 2.2 min (180 atoms, 2×2×2 k-mesh) on 16 vCPUs, summing to 34 min.", "r²SCAN DFPT permittivity and Born charges with their ground state (36 atoms, 3×3×3 k-mesh, further k-points of its own for the field's response): 91 s on 16 vCPUs (AMD EPYC).", "phono3py and FourPhonon, phonon Boltzmann transport with three-phonon scattering and randomly sampled four-phonon processes, after a fit of force constants to given forces (36 atoms, 125 three-phonon q-points): 6.2 min on 16 vCPUs (Intel Xeon).", "Together these used 11 vCPU-hours."]}}